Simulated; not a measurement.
{"material": "amorphous Ti₀.₈Er₀.₂O₁.₆₃N₀.₁₈ on monolayer MoS₂", "family": "amorphous insulators on monolayer channels", "design": {"channel": "MoS2", "host": "Ti", "guest": "Er", "share": 0.2, "nitrogen": 0.1}, "what": "one periodic stack of amorphous Ti₀.₈Er₀.₂O₁.₆₃N₀.₁₈ and monolayer MoS₂, with two interfaces", "formula": "Er8Mo12Ti33H8N8O70S24", "method": "A stack is periodic, with one perfect trigonal prismatic sheet of 12 formula units between the two faces of a film of the insulator. The film was melted and quenched alone by the learned potential PET-MAD, with every mass set to 25 u, and four hydrogens on each face, which extra anions balance (two H₂O in an oxide). Restraints kept it within 21 Å, the anions apart, and each hydrogen on an anion near its face. That potential, with D3's dispersion, laid the sheet on the film and set the stack's height. Then r²SCAN+rVV10 relaxed its atoms for up to about eight steps at Γ, and r²SCAN at one other k-point lined up the sheet and the film's middle by the potentials at their atoms. The insulator's edges are medians over 6 cells of the glass alone, which PET-MAD quenched and r²SCAN relaxed. They are from PBE0 with 1/ε∞ of exact exchange, in one snapshot of PET-MAD's zero-point and 300 K vibrations. The sheet is cut from the 2H crystal, as r²SCAN+rVV10 relaxes that. Its edges are the free sheet's in HSE06, each moved as spin–orbit coupling moves r²SCAN's. The code is our DFT code, but for the crystal, the spin–orbit shifts and the glass's ε∞, which are VASP's.", "check_against_measurements": {"summary": "This method failed its check, against 20 barriers for holes by photoemission on MoS₂ and WS₂ of one or more layers. A change of insulator was 1.31 eV off (root mean square), where 0.5 was allowed and predicting no change gives 1.28. The values were 1.0 eV off, and the worst, one each of TiO₂ and ZnO, 2.5 eV. Three changes of channel on silica were 0.95 eV off, against 0.57. Six conduction edges by internal photoemission were from 0.4 eV too low to 1.4 eV too high. These figures are from before hydrogen was tethered to the anions in the melt. The channel's gap, which the barrier for electrons subtracts, is unchecked, as are the density, the permittivity and the bonds.", "properties": {}}, "known_limit": "Where our DFT code holds a lanthanide's 4f shell in the core, it uses pslibrary's PAW files with an added f projector. That projector was set by agreement with VASP, so a repeat in VASP isn't wholly independent.", "caveats": ["The barriers rest on the dipoles of the film's faces, which the potential and the assumed amount of hydrogen set, and the standard errors leave that out. The potential feels no long-range field, and nothing keeps a film unpolarised. So a stack's barriers are for the film's middle, between faces whose own can differ by 2 eV. An insulator that is grown on a sheet may meet it quite differently, and its screening of the sheet's gap isn't included.", "A stack has a gap if r²SCAN gives it over 0.3 eV at its one k-point. The others are averaged in, and the mean is unsound if they are the majority.", "The learned potential treated Er as Y. DFT has Er with its 4f shell in the core, so the edges leave out any 4f levels.", "By our own rule, a cell is partly crystallised if its cations' strongest Bragg peak is over half a perfect crystal's. Glassy ones have 0.15 to 0.4 of it, and some lie between.", "The hybrid's gaps of these glasses can miss those of real films by about 2 eV either way. Silica's is 9.9 eV against a measured 8.9 (Afanas'ev and Stesmans, 2000).", "The quick quench leaves defects in some films, such as molecules of water, or silicon with under four anions."], "against_photoemission": "This very pair wasn't compared. In the check's TiO₂ on monolayer MoS₂, the barrier for holes is within 0.1 eV of one group's measured value. In the check's TiO₂ on multilayer MoS₂, the barrier for holes is 2.49 eV above one group's measured value. Those two groups' measurements conflict by about 2.5 eV, once the calculated change with thickness is allowed for. Nitrogen moves the valence edge, and this design may miss by another amount.", "this_stack": {"electron_barrier_ev": 0.752, "hole_barrier_ev": 1.226, "r2scan_gap_at_one_k_point_ev": 2.126}, "mean_of_all_stacks": {"electron_barrier_ev": 0.804, "hole_barrier_ev": 1.172, "percent_with_a_gap": 93.75}, "partly_crystallised": false, "strongest_bragg_peak_of_the_cations": 0.206, "closest_pair_across_without_hydrogen": {"atoms": "S–O", "angstrom": 2.89}, "hydrogens_on_no_anion": 0, "oxygens_with_two_or_more_hydrogens": 1, "quench_ps": 14.4, "structure_from_learned_potential": {"lattice_angstrom": [[11.0, 0.0, 0.0], [-5.5, 9.526, 0.0], [0.0, 0.0, 24.305]], "sites_fractional": [["Mo", 0.158, 0.6786, 0.0613], ["S", 0.8239, 0.3448, 0.9974], ["S", 0.8247, 0.3478, 0.1239], ["Mo", 0.3238, 0.0112, 0.0619], ["S", 0.991, 0.6796, 0.9974], ["S", 0.9907, 0.6786, 0.1247], ["Mo", 0.1585, 0.178, 0.0618], ["S", 0.8242, 0.8444, 0.9975], ["S", 0.8244, 0.8453, 0.1254], ["Mo", 0.3233, 0.5105, 0.062], ["S", 0.9918, 0.178, 0.9976], ["S", 0.9908, 0.1783, 0.1251], ["Mo", 0.4902, 0.8452, 0.0616], ["S", 0.1583, 0.5119, 0.9975], ["S", 0.1567, 0.5117, 0.1255], ["Mo", 0.4904, 0.3449, 0.062], ["S", 0.1582, 0.0118, 0.9978], ["S", 0.1572, 0.0113, 0.1257], ["Mo", 0.6574, 0.6779, 0.0616], ["S", 0.3242, 0.3445, 0.9981], ["S", 0.3239, 0.3447, 0.126], ["Mo", 0.8236, 0.0108, 0.0613], ["S", 0.4894, 0.6778, 0.9987], ["S", 0.4908, 0.6788, 0.1256], ["Mo", 0.657, 0.1777, 0.0614], ["S", 0.3246, 0.846, 0.9978], ["S", 0.3242, 0.845, 0.1257], ["Mo", 0.8238, 0.5128, 0.0607], ["S", 0.4901, 0.1781, 0.9979], ["S", 0.4915, 0.1784, 0.1256], ["Mo", 0.9912, 0.8456, 0.0614], ["S", 0.656, 0.5108, 0.9974], ["S", 0.658, 0.512, 0.1255], ["Mo", 0.9915, 0.3455, 0.0611], ["S", 0.6569, 0.0109, 0.9975], ["S", 0.6569, 0.0109, 0.1251], ["O", 0.0019, 0.208, 0.6064], ["O", 0.4358, 0.8368, 0.633], ["O", 0.0054, 0.7466, 0.3246], ["O", 0.6237, 0.2794, 0.5467], ["O", 0.1049, 0.3189, 0.4898], ["Ti", 0.2174, 0.0617, 0.6501], ["Ti", 0.6773, 0.9827, 0.4045], ["Er", 0.3263, 0.218, 0.4091], ["O", 0.5066, 0.2243, 0.3645], ["Ti", 0.36, 0.0999, 0.7616], ["N", 0.7695, 0.3973, 0.3155], ["Ti", 0.3512, 0.6113, 0.7355], ["O", 0.345, 0.8652, 0.3341], ["O", 0.8485, 0.2516, 0.5412], ["O", 0.2738, 0.4652, 0.6802], ["Ti", 0.7071, 0.2203, 0.748], ["O", 0.4321, 0.5982, 0.5237], ["O", 0.9741, 0.0848, 0.7849], ["Ti", 0.5566, 0.6595, 0.8134], ["O", 0.9398, 0.2783, 0.3138], ["O", 0.1374, 0.6887, 0.8924], ["O", 0.419, 0.0909, 0.6198], ["O", 0.6784, 0.6018, 0.493], ["Ti", 0.3776, 0.9336, 0.5777], ["O", 0.2732, 0.9868, 0.421], ["O", 0.8827, 0.7044, 0.6915], ["O", 0.7129, 0.3325, 0.6557], ["O", 0.0469, 0.7117, 0.7786], ["Ti", 0.252, 0.5229, 0.5049], ["O", 0.9256, 0.0183, 0.5348], ["O", 0.1887, 0.645, 0.526], ["O", 0.7402, 0.8537, 0.3949], ["N", 0.1897, 0.814, 0.6175], ["O", 0.3738, 0.4891, 0.7801], ["Ti", 0.8024, 0.3615, 0.5856], ["Ti", 0.0654, 0.6624, 0.57], ["O", 0.4963, 0.844, 0.4192], ["O", 0.4551, 0.3158, 0.488], ["O", 0.7804, 0.8915, 0.7104], ["Ti", 0.7124, 0.6886, 0.6934], ["Ti", 0.7131, 0.0084, 0.5364], ["Er", 0.1993, 0.273, 0.7484], ["O", 0.5753, 0.4934, 0.6919], ["Ti", 0.4998, 0.9249, 0.8018], ["O", 0.8578, 0.3842, 0.763], ["N", 0.2232, 0.1515, 0.5825], ["O", 0.3132, 0.5655, 0.4301], ["O", 0.6506, 0.8615, 0.8149], ["O", 0.9442, 0.9831, 0.3212], ["Ti", 0.1515, 0.8071, 0.8378], ["O", 0.4638, 0.4404, 0.378], ["O", 0.4028, 0.72, 0.8013], ["O", 0.0611, 0.8978, 0.8448], ["O", 0.5676, 0.606, 0.8813], ["O", 0.7003, 0.6694, 0.7755], ["O", 0.6505, 0.0709, 0.3443], ["O", 0.7219, 0.0989, 0.4644], ["Ti", 0.5325, 0.3225, 0.6718], ["O", 0.6776, 0.8461, 0.5058], ["Er", 0.4484, 0.5441, 0.6129], ["Ti", 0.664, 0.4306, 0.4973], ["N", 0.4798, 0.9435, 0.7266], ["O", 0.2083, 0.6546, 0.7132], ["O", 0.1588, 0.1114, 0.475], ["O", 0.7371, 0.9946, 0.6162], ["Ti", 0.8771, 0.8133, 0.362], ["Ti", 0.789, 0.0259, 0.7819], ["N", 0.7591, 0.0967, 0.7107], ["O", 0.542, 0.1324, 0.2596], ["Ti", 0.1481, 0.9444, 0.4778], ["O", 0.1914, 0.2762, 0.3564], ["Ti", 0.3319, 0.4652, 0.3344], ["Ti", 0.0908, 0.1758, 0.542], ["Ti", 0.1645, 0.8589, 0.3613], ["O", 0.0288, 0.797, 0.528], ["Ti", 0.2968, 0.8322, 0.6852], ["Er", 0.9963, 0.5108, 0.3503], ["N", 0.6793, 0.1055, 0.8093], ["O", 0.0098, 0.8577, 0.4156], ["O", 0.3708, 0.4393, 0.2658], ["O", 0.5367, 0.9689, 0.5428], ["Ti", 0.409, 0.2082, 0.5527], ["Ti", 0.6536, 0.4304, 0.3618], ["O", 0.7884, 0.1992, 0.2228], ["N", 0.3313, 0.2108, 0.695], ["O", 0.6829, 0.7014, 0.6178], ["O", 0.9165, 0.1345, 0.4081], ["Ti", 0.6082, 0.9114, 0.678], ["Ti", 0.0006, 0.1622, 0.3437], ["Ti", 0.7513, 0.2271, 0.2941], ["O", 0.9176, 0.4321, 0.8722], ["O", 0.9539, 0.4089, 0.4293], ["Ti", 0.4363, 0.0642, 0.3235], ["O", 0.2256, 0.4298, 0.5774], ["Ti", 0.9088, 0.0938, 0.6683], ["O", 0.1581, 0.7006, 0.3997], ["Ti", 0.3254, 0.7134, 0.3795], ["O", 0.476, 0.6709, 0.3434], ["O", 0.4839, 0.3668, 0.6011], ["O", 0.0461, 0.0341, 0.6802], ["O", 0.5197, 0.7062, 0.6989], ["O", 0.2725, 0.1602, 0.8007], ["O", 0.2201, 0.9423, 0.7175], ["O", 0.2142, 0.5489, 0.3309], ["Er", 0.5543, 0.665, 0.4399], ["Ti", 0.1018, 0.3922, 0.6359], ["Er", 0.9832, 0.8802, 0.7604], ["O", 0.5464, 0.2414, 0.7451], ["O", 0.348, 0.9533, 0.8193], ["O", 0.7163, 0.4157, 0.4296], ["Er", 0.8168, 0.7792, 0.5453], ["O", 0.0251, 0.2781, 0.7005], ["Ti", 0.9183, 0.2618, 0.4657], ["N", 0.004, 0.4921, 0.6209], ["O", 0.3173, 0.0094, 0.5228], ["O", 0.7354, 0.6267, 0.3588], ["O", 0.2627, 0.038, 0.3198], ["Er", 0.9625, 0.5596, 0.711], ["O", 0.841, 0.5254, 0.5487], ["H", 0.8835, 0.2252, 0.2139], ["H", 0.5383, 0.7227, 0.3138], ["H", 0.3382, 0.4262, 0.2283], ["H", 0.5256, 0.1477, 0.2218], ["H", 0.0617, 0.5901, 0.8903], ["H", 0.5203, 0.614, 0.9136], ["H", 0.8695, 0.3398, 0.8881], ["H", 0.896, 0.4169, 0.8328]]}, "structure_after_r2scan": {"lattice_angstrom": [[11.0, 0.0, 0.0], [-5.5, 9.526, 0.0], [0.0, 0.0, 24.305]], "sites_fractional": [["Mo", 0.1356, 0.6984, 0.0613], ["S", 0.8023, 0.365, 0.9971], ["S", 0.8027, 0.3665, 0.1249], ["Mo", 0.3023, 0.0314, 0.0616], ["S", 0.9692, 0.6989, 0.997], ["S", 0.9693, 0.6988, 0.1257], ["Mo", 0.1364, 0.1979, 0.061], ["S", 0.8019, 0.8642, 0.9968], ["S", 0.8023, 0.865, 0.1256], ["Mo", 0.3018, 0.5313, 0.0616], ["S", 0.9692, 0.1979, 0.9968], ["S", 0.9701, 0.1977, 0.1246], ["Mo", 0.4687, 0.8653, 0.0611], ["S", 0.1359, 0.5317, 0.9972], ["S", 0.1351, 0.5314, 0.1258], ["Mo", 0.4699, 0.3654, 0.062], ["S", 0.1361, 0.0312, 0.9968], ["S", 0.1355, 0.0314, 0.1256], ["Mo", 0.6359, 0.698, 0.0615], ["S", 0.3036, 0.3653, 0.9972], ["S", 0.302, 0.3648, 0.1257], ["Mo", 0.8018, 0.0309, 0.0611], ["S", 0.4684, 0.6977, 0.9974], ["S", 0.4689, 0.6986, 0.1256], ["Mo", 0.636, 0.198, 0.0614], ["S", 0.3018, 0.8654, 0.997], ["S", 0.3024, 0.8647, 0.1257], ["Mo", 0.8029, 0.5326, 0.0613], ["S", 0.4691, 0.1986, 0.9975], ["S", 0.4698, 0.1979, 0.1261], ["Mo", 0.969, 0.8651, 0.0613], ["S", 0.6361, 0.531, 0.9976], ["S", 0.6368, 0.5324, 0.1261], ["Mo", 0.9693, 0.3651, 0.0612], ["S", 0.6355, 0.0316, 0.9967], ["S", 0.6349, 0.0304, 0.1253], ["O", 0.0075, 0.2005, 0.6068], ["O", 0.4393, 0.8295, 0.6315], ["O", 0.0164, 0.7551, 0.3233], ["O", 0.6271, 0.2786, 0.5462], ["O", 0.1114, 0.3189, 0.4897], ["Ti", 0.2199, 0.0505, 0.6479], ["Ti", 0.6868, 0.9771, 0.4035], ["Er", 0.3343, 0.2032, 0.4063], ["O", 0.5233, 0.2116, 0.3709], ["Ti", 0.3597, 0.1001, 0.763], ["N", 0.7812, 0.393, 0.3169], ["Ti", 0.3566, 0.6106, 0.7345], ["O", 0.3536, 0.8588, 0.3357], ["O", 0.8524, 0.2453, 0.5411], ["O", 0.2791, 0.4598, 0.6806], ["Ti", 0.7131, 0.2126, 0.7446], ["O", 0.4388, 0.6, 0.5287], ["O", 0.9792, 0.074, 0.776], ["Ti", 0.5516, 0.6485, 0.8154], ["O", 0.9504, 0.2764, 0.3134], ["O", 0.1279, 0.6911, 0.8926], ["O", 0.4254, 0.0895, 0.6223], ["O", 0.6867, 0.6056, 0.496], ["Ti", 0.3904, 0.9362, 0.5792], ["O", 0.277, 0.9735, 0.4245], ["O", 0.8814, 0.687, 0.693], ["O", 0.7144, 0.3224, 0.6548], ["O", 0.0514, 0.705, 0.7767], ["Ti", 0.2582, 0.5207, 0.5081], ["O", 0.9328, 0.0202, 0.5313], ["O", 0.1917, 0.6413, 0.5271], ["O", 0.7447, 0.8453, 0.3959], ["N", 0.1951, 0.8134, 0.6183], ["O", 0.3761, 0.4846, 0.7792], ["Ti", 0.8084, 0.3564, 0.586], ["Ti", 0.0697, 0.6603, 0.5712], ["O", 0.5047, 0.8399, 0.419], ["O", 0.4621, 0.3137, 0.4853], ["O", 0.7799, 0.8755, 0.712], ["Ti", 0.7094, 0.6696, 0.6951], ["Ti", 0.7288, 0.013, 0.537], ["Er", 0.2094, 0.2758, 0.7486], ["O", 0.5723, 0.4765, 0.6908], ["Ti", 0.5037, 0.916, 0.8022], ["O", 0.8607, 0.3768, 0.7617], ["N", 0.228, 0.1425, 0.5811], ["O", 0.3237, 0.5667, 0.4346], ["O", 0.6528, 0.8525, 0.8155], ["O", 0.9509, 0.98, 0.3218], ["Ti", 0.1548, 0.8066, 0.835], ["O", 0.4727, 0.421, 0.373], ["O", 0.4047, 0.7093, 0.8035], ["O", 0.0699, 0.9031, 0.8369], ["O", 0.5571, 0.5956, 0.8848], ["O", 0.689, 0.6503, 0.7755], ["O", 0.6606, 0.064, 0.3423], ["O", 0.7307, 0.0932, 0.4634], ["Ti", 0.5282, 0.3046, 0.6692], ["O", 0.6811, 0.8449, 0.5071], ["Er", 0.4529, 0.5342, 0.6148], ["Ti", 0.6735, 0.4343, 0.4984], ["N", 0.4818, 0.9167, 0.7264], ["O", 0.2096, 0.6465, 0.7116], ["O", 0.1723, 0.1125, 0.4741], ["O", 0.752, 0.9772, 0.6152], ["Ti", 0.8871, 0.8076, 0.3617], ["Ti", 0.7918, 0.0113, 0.7787], ["N", 0.761, 0.0834, 0.7076], ["O", 0.5496, 0.1335, 0.2612], ["Ti", 0.1503, 0.9403, 0.4799], ["O", 0.2019, 0.2678, 0.3563], ["Ti", 0.345, 0.4538, 0.3327], ["Ti", 0.101, 0.1766, 0.5422], ["Ti", 0.174, 0.8528, 0.3632], ["O", 0.0285, 0.7955, 0.5311], ["Ti", 0.2995, 0.8262, 0.6855], ["Er", 0.0077, 0.4983, 0.3499], ["N", 0.684, 0.097, 0.806], ["O", 0.0158, 0.8522, 0.417], ["O", 0.3814, 0.4307, 0.2633], ["O", 0.558, 0.9873, 0.5486], ["Ti", 0.4163, 0.2061, 0.5487], ["Ti", 0.664, 0.4272, 0.3631], ["O", 0.8001, 0.2094, 0.2208], ["N", 0.3272, 0.2016, 0.6951], ["O", 0.6854, 0.6875, 0.6185], ["O", 0.9266, 0.1307, 0.4078], ["Ti", 0.6125, 0.8961, 0.6754], ["Ti", 0.0105, 0.158, 0.3433], ["Ti", 0.7614, 0.2242, 0.2934], ["O", 0.9518, 0.4159, 0.87], ["O", 0.9575, 0.4007, 0.4274], ["Ti", 0.4509, 0.0591, 0.3266], ["O", 0.2318, 0.4162, 0.5778], ["Ti", 0.9156, 0.0825, 0.668], ["O", 0.1626, 0.6888, 0.397], ["Ti", 0.3341, 0.7033, 0.3792], ["O", 0.4839, 0.657, 0.3472], ["O", 0.4823, 0.358, 0.5999], ["O", 0.0407, 0.0066, 0.6736], ["O", 0.5229, 0.6932, 0.6958], ["O", 0.2857, 0.1728, 0.8028], ["O", 0.225, 0.9371, 0.719], ["O", 0.2251, 0.5368, 0.3324], ["Er", 0.5604, 0.6713, 0.4469], ["Ti", 0.1071, 0.3848, 0.6364], ["Er", 0.9901, 0.8719, 0.7534], ["O", 0.5465, 0.2231, 0.742], ["O", 0.3542, 0.9495, 0.8179], ["O", 0.7294, 0.4225, 0.4314], ["Er", 0.8193, 0.7831, 0.5485], ["O", 0.0324, 0.2702, 0.6999], ["Ti", 0.926, 0.256, 0.4648], ["N", 0.0074, 0.4855, 0.6216], ["O", 0.3249, 0.0044, 0.5238], ["O", 0.7453, 0.6215, 0.3577], ["O", 0.2786, 0.041, 0.3265], ["Er", 0.9679, 0.5521, 0.7112], ["O", 0.849, 0.5198, 0.5486], ["H", 0.8976, 0.247, 0.2115], ["H", 0.5661, 0.7097, 0.325], ["H", 0.3436, 0.428, 0.2271], ["H", 0.5295, 0.1654, 0.2272], ["H", 0.0633, 0.5894, 0.8883], ["H", 0.5005, 0.6049, 0.9132], ["H", 0.8722, 0.3561, 0.8927], ["H", 0.9147, 0.4012, 0.8325]]}, "definitions": "The barrier for holes is the channel's valence edge less the insulator's, and that for electrons is the insulator's conduction edge less the channel's. By our own rule, the glass's valence edge passes over one filled level for every 20 anions, which in oxides usually puts it 0.2 to 0.7 eV under the highest, and with nitrogen can put it further. Its conduction edge passes over up to as many empty levels that are spread over fewer than ten atoms.", "run_times": ["r²SCAN and HSE06 on the channel in our DFT code, 2 runs (3 to 12 atoms): 8 to 30 s each on 16 vCPUs (AMD EPYC, Intel Xeon).", "melt, quench and vibrations of the glass with PET-MAD, 6 runs (104 atoms): 1,837 to 2,797 s each on 4 vCPUs (AMD EPYC).", "r²SCAN relaxation of the glass in our DFT code, 6 runs (104 atoms): 182 to 659 s each on 16 vCPUs (AMD EPYC).", "levels of the glass in our DFT code, once with HSE06 and twice with dielectric-dependent PBE0, 6 runs (104 atoms): 311 to 528 s each on 16 vCPUs (AMD EPYC, Intel Xeon).", "melt and quench of the film with PET-MAD, 16 runs (127 atoms): 792 to 2,170 s each on 4 vCPUs (AMD EPYC, Intel Xeon).", "relaxation of the sheet on the film with PET-MAD and D3, 16 runs (163 atoms): 271 to 661 s each on 4 vCPUs (AMD EPYC, Intel Xeon).", "r²SCAN+rVV10 relaxation of the stack in our DFT code, 16 runs (163 atoms): 82 to 175 s each on 16 vCPUs (AMD EPYC)."]}